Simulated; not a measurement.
{"formula": "Ni4CuZn", "space_group": "Cmmm", "property": "orbital make-up of the electronic states", "method": {"name": "r²SCAN, with Löwdin's projections of the states", "program": "our DFT code", "known_error": "In our tests on 61 crystals, our DFT code and VASP agreed within 0.05 eV on a centre and 1 point on a share nine times in ten, but another choice of orbitals often changes a share by 10 to 60% of itself, and typically moves a centre by 0.1 eV, or by 0.3 for an early metal's d and 0.7 for a metal's p."}, "notes": ["Our DFT code projects the states on free atoms' orbitals, made orthogonal by Löwdin's method, and our own script averages over energy, so counts and shares are approximate.", "A shell's centre is the mean energy of the middle 80% of its filled states, over all its element's atoms, and its marks are the means around their 10% and 90% points. Its count includes its share of the bonds, so a formally empty shell has one too.", "In our tests against measurement (in arXiv:1505.05245 and arXiv:2007.11150), r²SCAN put the d states of Zn and Cd 1.6 to 3.2 eV too high.", "Energies are from the Fermi level, and states are counted down to −12 eV, or −17 for Zn 3d. A shell may have gaps between its marks, so its centre is a mean and needn't be a level. Weight in a distant band can pull a mark far out, and the centre too.", "Densities of states are of both spins, and are converged to about 5%, except beside narrow peaks and in dips. Those at the Fermi level are averaged over about 0.1 eV, so beside a steep edge they take in its tail.", "The rest of the states lies in shells that aren't named, such as most elements' outer s, or in no orbital, as between the atoms. Most metals' empty p shells aren't projected on, so their neighbours' counts and shares take in part of that weight.", "The remaining notes are on the crystal's structure and ground state.", "r²SCAN can give a metal moments that are too large, or that the real one lacks, and can choose the wrong order."], "caution": "The crystal's structure or ground state is in some doubt; see the notes after the results.", "structure": {"cell": {"a": 3.546, "b": 10.508, "c": 3.547}, "sites": [["Ni", "4i", 0, 0.3284, 0], ["Ni", "4j", 0, 0.171, 0.5], ["Cu", "2a", 0, 0, 0], ["Zn", "2c", 0.5, 0, 0.5]], "relaxed_in": "r²SCAN", "starting_structure": "a calculated one from the Alexandria database"}, "values": {"filled_shells": {"Ni 3d": {"electrons_per_atom": 8.9, "centre_eV": -2.04, "lower_mark_eV": -4.0, "upper_mark_eV": -0.6}, "Cu 3d": {"electrons_per_atom": 9.8, "centre_eV": -3.13, "lower_mark_eV": -4.4, "upper_mark_eV": -1.6}, "Zn 3d": {"electrons_per_atom": 10.0, "centre_eV": -7.45, "lower_mark_eV": -7.7, "upper_mark_eV": -6.7}}, "states_at_the_fermi_level_per_eV_per_atom": 1.24, "mean_states_per_eV_per_atom_in_ranges_from_the_fermi_level": {"−1.5 to 0 eV": 1.74, "−0.3 to 0 eV": 0.86, "0 to 0.3 eV": 0.92, "0 to 1.5 eV": 0.48}, "shares_at_the_fermi_level_percent": {"Ni 3d": 89, "Cu 3d": 3, "the rest": 9}, "states_at_the_fermi_level_per_eV_per_atom_of_its_element": {"Ni 3d": 1.65, "Cu 3d": 0.19, "Zn 3d": 0.018}}, "ground_state": {"method": "r²SCAN", "program": "our DFT code", "energy_above_hull_meV_per_atom": 35, "magnetic_order": "antiferromagnetic", "kind_of_order_is_decided_in_this_method": false}, "notes_on_the_results": {"notes": ["Within 1.5 eV of the Fermi level the density of states, per eV and atom and averaged over about 0.1 eV, is highest (2.63) at −1.45 eV. Within 1.5 eV of the Fermi level it is lowest (0.31) at +0.75 eV.", "The remaining notes are on the crystal's structure and ground state.", "The magnetic order is undecided, since the lowest states are too close to rank with confidence."]}, "run_times": {"this_property": ["Our DFT code, r²SCAN single point with density of states (12 atoms, 400 k-points, 2,527-point k-mesh for the density of states, spin-polarised): 2.0 min on 16 vCPUs (AMD EPYC)."]}}